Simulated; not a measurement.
{"formula": "SrAu4", "space_group": "C2/m", "property": "plasma frequency and Fermi velocity", "method": {"name": "r²SCAN", "program": "The DFT code and BoltzTraP2 26.3.1", "known_error": "In our tests on 28 metals, its plasma frequencies missed the measured ones by 13% in the median and were mostly too high, most of all in the magnets Fe and FeSn, at 1.7 and 2.6 times the measured."}, "notes": ["BoltzTraP2 interpolated the bands from 553 irreducible k-points. The sums over the Fermi surface are at 300 K, without spin–orbit coupling. The plasma frequency is Drude's, unscreened. All electrons are taken to have one mean free path λ, which isn't calculated. Correlations that make electrons heavier are left out."], "structure": {"cell": {"a": 5.183, "b": 8.878, "c": 5.235, "beta": 112.56}, "sites": [["Sr", "2a", 0, 0, 0], ["Au", "8j", 0.1043, 0.3408, 0.2847]], "relaxed_in": "r²SCAN", "starting_structure": "a calculated one from the Alexandria database"}, "values": {"plasma_frequency_eV": 5.38, "rms_fermi_velocity_1e5_m_per_s": 9.18, "resistivity_times_mean_free_path_1e-16_ohm_m2": 16.1, "lowest_plasma_frequency_eV": 4.89, "highest_plasma_frequency_eV": 6.12, "resistivity_times_mean_free_path_along_best_axis_1e-16_ohm_m2": 12.7, "resistivity_times_mean_free_path_along_worst_axis_1e-16_ohm_m2": 18.9}, "ground_state": {"method": "r²SCAN", "program": "dft", "energy_above_hull_meV_per_atom": 57, "magnetic_order": "none"}, "notes_on_the_results": {"notes": ["The plasma frequency is 6.12 eV along c, 5.04 normal to the bc plane and 4.89 along b, with a root mean square of 5.38. On their own k-mesh, these sums have 0.29 states per eV and atom at the Fermi level.", "The resistivity times λ is 12.7 × 10⁻¹⁶ Ω m² at 3° from c, 18.2 along b and 18.9 at 3° from the normal to the bc plane, with a harmonic mean of 16.1."]}, "run_times": {"this_property": ["r²SCAN single point with band energies (5 atoms, 448 k-points, bands at 205 k-points): 24 s on 4 vCPUs (Intel Xeon).", "r²SCAN single point with band energies, 2 runs (5 atoms, 448 k-points): 9 s (bands at 553 k-points) and 12 s (bands at 320 k-points) on 16 vCPUs (AMD EPYC).", "BoltzTraP2, band interpolation and Boltzmann transport, 2 runs (5 atoms, 4 bands): 9 s (205 irreducible k-points) and 10 s (553 irreducible k-points) on 4 vCPUs (Intel Xeon).", "Together these used 8.5 vCPU-minutes."]}}